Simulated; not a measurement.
{"material": "amorphous SiO₂/largely crystalline HfO₂ with an oxide layer of 75% Ba and 25% Pb", "family": "dipole layers between amorphous silica and largely crystalline hafnia", "design": {"dopant": "Pb", "codopant": "Ba", "share": 75}, "added_cations_1e14_per_cm2": {"Ba": 5.44, "Pb": 1.81}, "method": "Learned potentials made this structure. NEP89 quenched the two films, and PET-MAD relaxed them, and then, with every mass set to 25 u, melted the middle of the stack at 5000 K, held it at 3200 K for 4.5 ps, cooled it to 1400 K in 9 ps and then to 100 K, and relaxed it. r²SCAN at 500 eV (PAW, Γ point, dipole correction) then relaxed it for up to 12 steps, towards 0.12 eV/Å. Atoms tagged 0 stayed where the potentials put them, and those tagged 2 moved as one body. The undoped stacks' and crystalline oxides' values were calculated beforehand in the DFT code, with the same PAW files. A threshold shift is the vacuum step of a blank, which is the same stack with a layer of HfO₂, less this stack's.", "check_against_measurements": "This method missed its check: for six elements, differences between mean shifts were 0.32 V off, where 0.25 was allowed and predicting no change gives 0.44. That supports a large change's direction, and not its size. The other quantities are unchecked. No measured shift was compared for Ba. No measured shift was compared for Pb.", "limits": "There is no silicon channel, gate metal or fixed charge, and the layer was put at the interface by hand. The potentials have no explicit long-range electrostatics. PET-MAD's energies favour large dipoles more than r²SCAN's do, so it probably exaggerates differences between layers. The slab's free faces can set its gap. The melt's height is fixed by an assumed volume for each oxide, which the added thickness mostly repeats.", "note": "This is one small glass. Its step scatters from glass to glass by 0.6 to 1.2 V, depending on the layer, so only the mean of many is a prediction. A state's shares are as the DFT code divides it among the atoms, and another division would give other shares.", "zero_of_the_shifts": "The blank only adds HfO₂ to HfO₂, which should shift nothing, yet its vacuum step lies 0.26 ± 0.05 V from that of the stack with no layer, for an unknown cause. So the zero of these shifts is unsure by about that much, and those from the blank were mostly more negative than the measured ones.", "threshold_shift_of_all_cells_V": {"mean": -1.368, "standard_error": 0.085, "cells": 128, "mean_from_the_stack_with_no_layer": -1.103}, "r2SCAN": {"vacuum_step_hafnia_less_silica_eV": 0.124, "slab_gap_eV": 3.91, "highest_filled_state_shares": {"O": 0.82, "Si": 0.0, "Hf": 0.04, "Pb": 0.12, "Ba": 0.02}, "lowest_empty_state_shares": {"O": 0.65, "Si": 0.23, "Hf": 0.02, "Pb": 0.07, "Ba": 0.03}, "threshold_shift_V": -1.717, "largest_force_left_eV_per_angstrom": 0.106, "dopants": {"Ba": {"effective_coordination_number": 6.0, "oxygen_bond_angstrom": 2.706, "share_of_its_oxygens_on_Si": 0.56, "share_of_its_oxygens_on_Hf": 0.48}, "Pb": {"effective_coordination_number": 4.74, "oxygen_bond_angstrom": 2.461, "share_of_its_oxygens_on_Si": 0.09, "share_of_its_oxygens_on_Hf": 1.0}}, "Si_O_Si_bridges": 44, "oxygens_on_one_Si": 8, "O_O_bonds": 0}, "structure_from_the_learned_potentials": {"cell_angstrom": [10.5, 10.5, 30.0], "elements": "O O O Si O O Si O O Si Si Si O O Si Si O Si O Si O Si Si Si O O Si O Si O O O Si Si O O Si O O Si O O Si O O O O O O O O O O Si O Si Si O O Si O O O O O O O O Si O O O O O O O Hf Hf Hf Hf Hf Hf O Hf O Hf O O O O Hf O Hf O O O Hf O O Hf O O O O O O Hf Hf O O O O Hf Hf O O O O O O O O O O Hf O O O O O Hf Hf Hf Hf O Hf O Hf O O O O O Hf Pb O Ba O O Ba Ba Ba O Ba Ba O O O O Pb", "tags": "1001000010000011101111011111001000101000010000101111001100011000011101012112222121111112122211222211221111112121212121112122212122112222121212211111111111111111", "positions_angstrom": [[8.248, 8.322, 10.699], [1.394, 6.51, 7.568], [8.62, 4.161, 5.31], [9.774, 7.886, 11.034], [8.257, 10.079, 8.85], [5.277, 7.773, 5.782], [3.845, 8.242, 6.35], [9.301, 0.424, 6.749], [3.846, 7.014, 12.271], [4.896, 7.31, 9.061], [1.675, 0.043, 8.936], [8.517, 4.153, 8.438], [9.757, 8.275, 7.482], [2.667, 0.768, 7.899], [7.214, 9.375, 10.031], [6.8, 1.737, 11.153], [5.519, 1.978, 12.127], [6.628, 7.547, 6.636], [4.277, 6.146, 9.884], [1.375, 10.173, 11.923], [4.012, 2.434, 10.078], [8.26, 6.539, 13.307], [4.367, 3.67, 6.353], [3.36, 8.168, 13.312], [6.773, 10.458, 14.05], [9.914, 4.15, 12.183], [8.459, 4.249, 11.579], [9.566, 7.011, 12.395], [2.022, 5.938, 6.185], [6.277, 7.185, 8.203], [5.698, 8.664, 9.908], [3.202, 4.806, 6.219], [3.911, 0.792, 6.888], [8.727, 9.536, 7.4], [6.528, 2.384, 9.678], [3.847, 7.892, 7.954], [6.35, 8.958, 14.317], [3.892, 2.138, 5.93], [4.679, 3.568, 7.942], [0.535, 7.675, 8.288], [0.061, 2.708, 6.479], [7.96, 2.668, 11.769], [7.195, 4.681, 5.981], [7.486, 8.92, 6.568], [1.434, 8.998, 8.532], [0.747, 5.16, 5.468], [6.429, 8.746, 15.969], [3.81, 9.864, 6.108], [10.441, 7.155, 9.727], [7.055, 0.162, 11.021], [4.759, 8.737, 13.96], [3.029, 2.564, 12.609], [7.202, 4.192, 7.519], [10.064, 4.243, 6.13], [7.565, 5.342, 12.421], [3.654, 5.693, 11.341], [5.148, 2.332, 8.871], [7.341, 6.294, 5.92], [0.371, 0.977, 8.735], [4.242, 2.908, 11.662], [2.051, 0.213, 10.481], [2.702, 7.331, 5.596], [9.688, 4.899, 7.581], [8.979, 2.593, 8.555], [5.714, 4.137, 5.503], [2.172, 5.172, 11.301], [4.68, 4.478, 11.768], [8.383, 4.656, 9.97], [9.943, 1.676, 7.603], [0.319, 9.029, 11.446], [5.21, 1.019, 7.884], [2.72, 9.528, 12.627], [9.991, 0.868, 24.69], [7.121, 6.114, 17.086], [10.332, 3.672, 15.913], [1.242, 3.262, 22.674], [2.994, 4.679, 23.155], [1.242, 2.016, 24.261], [8.248, 7.261, 24.265], [1.541, 3.592, 16.902], [6.494, 4.68, 23.154], [6.864, 5.872, 19.043], [1.41, 9.82, 18.716], [8.016, 8.736, 20.388], [10.484, 1.765, 19.887], [1.286, 8.874, 20.56], [4.689, 10.319, 18.784], [8.253, 8.51, 22.682], [7.415, 3.557, 15.695], [1.243, 5.789, 22.874], [9.994, 9.925, 23.168], [1.245, 8.511, 22.681], [1.339, 3.139, 20.505], [10.212, 4.4, 20.969], [9.998, 8.557, 24.644], [2.993, 8.559, 24.638], [8.243, 2.014, 24.26], [2.991, 3.312, 24.63], [2.298, 7.607, 14.33], [10.278, 0.427, 18.355], [9.992, 3.31, 24.635], [4.742, 0.541, 22.871], [9.962, 9.548, 20.991], [10.124, 6.226, 17.398], [2.999, 9.876, 21.067], [4.18, 7.155, 17.417], [5.178, 8.715, 17.554], [4.751, 0.443, 20.609], [4.745, 5.793, 22.866], [8.58, 6.832, 20.042], [6.491, 3.31, 24.625], [2.944, 4.403, 21.038], [2.991, 9.927, 23.164], [3.031, 0.868, 17.85], [2.998, 6.116, 24.683], [6.464, 4.734, 20.963], [8.245, 0.537, 22.875], [3.433, 2.443, 16.708], [1.186, 4.232, 18.781], [3.167, 1.973, 19.801], [2.993, 0.871, 24.686], [6.485, 9.944, 21.05], [1.241, 0.539, 22.877], [4.74, 3.267, 22.671], [6.493, 9.928, 23.163], [5.793, 2.076, 20.332], [6.495, 6.117, 24.682], [1.18, 1.574, 17.424], [8.249, 3.262, 22.673], [8.246, 5.79, 22.871], [8.639, 4.855, 16.405], [4.747, 3.759, 20.382], [4.742, 2.017, 24.255], [4.746, 7.263, 24.261], [9.994, 6.115, 24.687], [9.995, 4.677, 23.159], [1.086, 7.133, 19.766], [1.245, 7.262, 24.266], [6.433, 7.94, 19.111], [6.496, 8.559, 24.635], [0.656, 0.844, 12.687], [4.744, 8.515, 22.679], [6.491, 0.87, 24.684], [10.186, 5.734, 19.314], [8.708, 8.496, 16.647], [2.41, 5.022, 15.95], [4.142, 0.932, 14.341], [8.903, 6.03, 14.691], [5.207, 4.705, 18.717], [8.9, 1.652, 14.484], [1.041, 5.408, 13.72], [4.994, 4.866, 16.098], [8.663, 9.63, 18.744], [1.848, 7.591, 16.819], [1.064, 2.837, 10.867], [7.229, 7.764, 13.608], [8.464, 4.541, 18.661], [3.623, 9.928, 16.59], [9.588, 0.127, 16.511], [8.208, 2.791, 20.378]]}, "structure_after_r2SCAN": {"cell_angstrom": [10.5, 10.5, 30.0], "elements": "O O O Si O O Si O O Si Si Si O O Si Si O Si O Si O Si Si Si O O Si O Si O O O Si Si O O Si O O Si O O Si O O O O O O O O O O Si O Si Si O O Si O O O O O O O O Si O O O O O O O Hf Hf Hf Hf Hf Hf O Hf O Hf O O O O Hf O Hf O O O Hf O O Hf O O O O O O Hf Hf O O O O Hf Hf O O O O O O O O O O Hf O O O O O Hf Hf Hf Hf O Hf O Hf O O O O O Hf Pb O Ba O O Ba Ba Ba O Ba Ba O O O O Pb", "tags": "1001000010000011101111011111001000101000010000101111001100011000011101012112222121111112122211222211221111112121212121112122212122112222121212211111111111111111", "positions_angstrom": [[8.28, 8.291, 10.679], [1.394, 6.51, 7.568], [8.62, 4.161, 5.31], [9.8, 7.831, 11.03], [8.257, 10.079, 8.85], [5.277, 7.773, 5.782], [3.845, 8.242, 6.35], [9.301, 0.424, 6.749], [3.952, 6.994, 12.14], [4.896, 7.31, 9.061], [1.675, 0.043, 8.936], [8.517, 4.153, 8.438], [9.757, 8.275, 7.482], [2.667, 0.768, 7.899], [7.23, 9.339, 10.032], [6.86, 1.705, 11.115], [5.624, 1.988, 12.132], [6.628, 7.547, 6.636], [4.305, 6.076, 9.798], [1.441, 10.085, 11.924], [4.045, 2.404, 10.101], [8.367, 6.365, 13.286], [4.367, 3.67, 6.353], [3.465, 8.051, 13.271], [6.902, 10.28, 13.957], [10.025, 4.092, 12.085], [8.552, 4.154, 11.539], [9.618, 6.902, 12.343], [2.022, 5.938, 6.185], [6.277, 7.185, 8.203], [5.701, 8.64, 9.916], [3.202, 4.806, 6.219], [3.911, 0.792, 6.888], [8.727, 9.536, 7.4], [6.544, 2.367, 9.654], [3.847, 7.892, 7.954], [6.475, 8.79, 14.266], [3.892, 2.138, 5.93], [4.679, 3.568, 7.942], [0.535, 7.675, 8.288], [0.061, 2.708, 6.479], [8.096, 2.562, 11.676], [7.195, 4.681, 5.981], [7.486, 8.92, 6.568], [1.434, 8.998, 8.532], [0.747, 5.16, 5.468], [6.634, 8.557, 15.896], [3.81, 9.864, 6.108], [10.465, 7.122, 9.713], [7.055, 0.125, 11.004], [4.873, 8.602, 13.91], [3.13, 2.531, 12.646], [7.202, 4.192, 7.519], [10.064, 4.243, 6.13], [7.637, 5.176, 12.427], [3.731, 5.644, 11.278], [5.148, 2.332, 8.871], [7.341, 6.294, 5.92], [0.371, 0.977, 8.735], [4.324, 2.886, 11.683], [2.09, 0.149, 10.475], [2.702, 7.331, 5.596], [9.688, 4.899, 7.581], [8.979, 2.593, 8.555], [5.714, 4.137, 5.503], [2.257, 5.102, 11.27], [4.768, 4.451, 11.729], [8.383, 4.649, 9.962], [9.943, 1.676, 7.603], [0.341, 8.979, 11.456], [5.21, 1.019, 7.884], [2.771, 9.417, 12.627], [10.249, 0.533, 24.575], [7.352, 5.843, 16.994], [10.548, 3.394, 15.798], [1.5, 2.926, 22.559], [3.252, 4.343, 23.04], [1.499, 1.681, 24.146], [8.505, 6.925, 24.15], [1.764, 3.265, 16.792], [6.751, 4.344, 23.039], [7.102, 5.571, 18.95], [1.653, 9.515, 18.607], [8.279, 8.404, 20.288], [10.734, 1.464, 19.743], [1.535, 8.551, 20.458], [4.908, 9.984, 18.701], [8.511, 8.175, 22.567], [7.637, 3.277, 15.605], [1.501, 5.454, 22.759], [10.252, 9.59, 23.053], [1.503, 8.175, 22.566], [1.603, 2.824, 20.399], [10.46, 4.079, 20.848], [10.255, 8.222, 24.529], [3.251, 8.224, 24.523], [8.501, 1.678, 24.145], [3.249, 2.976, 24.515], [2.438, 7.406, 14.274], [10.516, 0.117, 18.236], [10.25, 2.974, 24.52], [5.0, 0.205, 22.756], [10.219, 9.228, 20.884], [10.374, 5.918, 17.282], [3.247, 9.552, 20.954], [4.434, 6.846, 17.319], [5.415, 8.411, 17.484], [5.014, 0.118, 20.516], [5.002, 5.458, 22.752], [8.823, 6.5, 19.934], [6.748, 2.975, 24.51], [3.195, 4.089, 20.924], [3.249, 9.592, 23.049], [3.252, 0.543, 17.778], [3.256, 5.781, 24.568], [6.715, 4.412, 20.846], [8.503, 0.202, 22.76], [3.673, 2.138, 16.648], [1.424, 3.912, 18.659], [3.386, 1.649, 19.719], [3.25, 0.535, 24.571], [6.75, 9.628, 20.932], [1.498, 0.203, 22.762], [4.998, 2.931, 22.556], [6.75, 9.592, 23.048], [6.036, 1.756, 20.169], [6.752, 5.781, 24.567], [1.408, 1.242, 17.255], [8.506, 2.926, 22.558], [8.503, 5.454, 22.756], [8.854, 4.563, 16.336], [4.998, 3.44, 20.266], [4.999, 1.681, 24.14], [5.004, 6.928, 24.146], [10.251, 5.78, 24.572], [10.252, 4.341, 23.044], [1.32, 6.822, 19.643], [1.502, 6.926, 24.151], [6.669, 7.624, 19.027], [6.753, 8.223, 24.52], [0.75, 0.776, 12.683], [5.002, 8.18, 22.564], [6.748, 0.535, 24.569], [10.43, 5.414, 19.205], [8.937, 8.202, 16.53], [2.628, 4.7, 15.838], [4.309, 0.772, 14.312], [9.054, 5.814, 14.628], [5.456, 4.386, 18.607], [9.092, 1.389, 14.43], [1.165, 5.205, 13.74], [5.216, 4.542, 16.035], [8.949, 9.267, 18.636], [2.091, 7.29, 16.798], [1.183, 2.782, 10.85], [7.319, 7.571, 13.565], [8.702, 4.226, 18.526], [3.852, 9.63, 16.505], [9.765, -0.145, 16.406], [8.454, 2.466, 20.262]]}, "run_times": ["melt and quench of 2 cells with the learned potential PET-MAD, 64 runs (160 atoms): 2,989 to 5,808 s each on 4 vCPUs (AMD EPYC, Intel Xeon).", "r²SCAN relaxation, 128 runs (160 atoms): 133 to 1,210 s each on 16 vCPUs (AMD EPYC, Intel Xeon).", "HSE06 single point, 4 runs (160 atoms): 426 to 1,100 s each on 16 vCPUs (AMD EPYC, Intel Xeon)."]}